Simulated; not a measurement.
{"formula": "NaGaP", "space_group": "C2/m", "property": "Bader charges", "method": {"name": "r²SCAN, with Bader's analysis of the density", "program": "our DFT code", "known_error": "In our tests on over 100 crystals, our DFT code's and VASP's mean charges of an element differed by 0.01 e in the median, and by about 0.3 e at most, in perchlorates, where our DFT code's match a calculation with all the electrons."}, "notes": ["A Bader charge is not an oxidation state: in a salt it's usually smaller, and in an alloy it also counts how the atoms share the space.", "Our own script averages the atoms' charges, and gives any maximum of the density on a bond between two like atoms of a non-metal or metalloid to those atoms."], "structure": {"cell": {"a": 9.583, "b": 3.865, "c": 7.024, "beta": 100.09}, "sites": [["Na", "4i", 0.125, 0, 0.3443], ["Ga", "4i", 0.3812, 0, 0.0511], ["P", "4i", 0.1783, 0, 0.7708]], "relaxed_in": "r²SCAN", "starting_structure": "a calculated one from the Alexandria database"}, "values": {"mean_charges_e": {"Na": 0.83, "Ga": 0.53, "P": -1.36}, "mean_basin_volumes_Å3": {"Na": 10.3, "Ga": 18.2, "P": 35.5}}, "ground_state": {"method": "r²SCAN", "program": "our DFT code", "energy_above_hull_meV_per_atom": 0, "magnetic_order": "none"}, "notes_on_the_results": {"notes": ["The remaining notes are on the crystal's structure and ground state.", "At its size, the gap in r²SCAN is typically 20 to 40% too narrow, by our tests, and can be under half the real one."]}, "run_times": {"this_property": ["Our DFT code, r²SCAN single point with Bader charges (6 atoms, 300 k-points): 20 s on 4 vCPUs (Intel Xeon)."]}}